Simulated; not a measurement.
{"fragment": "CH3C(C)CH2", "formula": "C4H5", "face": "NiAl(110)", "about": "Part of a network of reactions for the thermal atomic layer deposition of NiAl on itself. The slab was cut from the crystal at rev-vdW-DF2's lattice (a = 2.881 Å), and is 6.2 Å thick, with its lowest 50% of atoms held and Al and Ni outermost. In rev-vdW-DF2 it had the lowest surface energy of 8 endings of 5 low-index faces that aren't polar, each in its smallest cell, at chemical potentials midway between those of the film's equilibria with its two neighbouring solids. In rev-vdW-DF2's tests of this slab with Cl, CO and an adatom, a finer k-mesh than the energies' moved an energy of adsorption by up to 0.02 eV (1.2%), a wider cell (where the site was the same) by 0.01 eV (1.1%), and more held layers by 0.04 eV (2.9%), where the percentages are of those energies' mean size.", "method": "Plane-wave PAW DFT. rev-vdW-DF2 made the structures and vibrations, from starts that learned potentials proposed, and r²SCAN+rVV10, optB88-vdW and RPBE are single points on those structures. optB88-vdW is close kin to rev-vdW-DF2, so their agreement shows little, and RPBE has no dispersion, so it binds large fragments too weakly. A star marks what is adsorbed. Each fragment is alone in its cell on a clean face, where a film that grows is crowded and rough. Energies are electronic, with no zero-point energy unless they say so. The slab is Al32Ni32, with its lowest 32 atoms held, in a cell of 0.94 nm² by 22.5 Å, with a dipole correction. Its k-mesh is 2×2 shifted for structures and 3×3 for energies, which are extrapolated from a Gaussian smearing of 0.2 eV. Each energy had a search for lower electronic states. rev-vdW-DF2's also tested for a magnet, and the other methods have spin only where it found one. Free molecules and solids were relaxed in rev-vdW-DF2 too, in cells and meshes of their own, and each method has one cutoff for them and the slab. Atoms count as bonded within 1.22 times the sum of their covalent radii plus 0.1 Å, and hollows of different stacking aren't told apart. Wavenumbers are with the slab held still, so by the reduced mass the stretch of a bond to one of its atoms is too low, by up to about half where that atom is much the lighter.", "search": "The learned potential PET-MAD relaxed 112 starts, which were made by docking it at random sites. It then tried 64 changes to the lowest. Another learned potential relaxed 144 more starts. DFT relaxed 5 of the proposed structures.", "known_errors": ["Against 9 binding energies of H, O and small molecules on Ru, Rh and Ir, derived from measurements, the mean absolute error was 0.33 eV (29% of the mean size) in rev-vdW-DF2, 0.49 (43%) in r²SCAN+rVV10, 0.33 (29%) in optB88-vdW and 0.29 (25%) in RPBE. In rev-vdW-DF2, all of them were too strong. RPBE's error is mostly that of NH₃ and two alkanes, which it binds too weakly or not at all. In rev-vdW-DF2, 7 differences between them of over 0.2 eV (0.61 on average) were 25% off, and 100% had the right sign. So rev-vdW-DF2 missed our pass mark (0.2 eV and 25%, with differences under 50% off and 85% right in sign). Trends between faces are barely tested. No measured case had a halogen, a precursor or a large ligand, or was on Mo or a compound.", "A random 75 early fragments were searched again, about three times as hard and from another seed. In rev-vdW-DF2 that found a state over 0.1 eV lower (3% of a mean formation energy) in 6 of them, by at most 0.8 eV. The larger ones among them had had about 50 to 65 starts on PET-MAD, where later ones have 112."], "first_starts_that_became_something_else_on_PET-MAD": {"cyclo[C(CH3)CCH2]*": 1}, "formation_energy_eV": {"reaction": "4 CH4(g) → CH3C(C)CH2* + 5.5 H2(g)", "rev-vdW-DF2": 4.31, "r²SCAN+rVV10": 4.63, "optB88-vdW": 4.35, "RPBE": 5.61, "range": "1.30 eV, 28% of their mean size (0.32 eV without RPBE)", "signs": "agree"}, "in_rev-vdW-DF2": {"bonded": "C to 2 Al and 2 Ni; C to 1 Ni (×2)", "bonds_to_the_slab_Å": {"C1–Ni(s)": [1.9, 2.02], "C1–Al(s)": [2.07, 2.34], "C2–Ni(s)": [2.09], "C3–Ni(s)": [2.08]}, "own_bonds_Å": {"C1–C2": 1.42, "C2–C3": 1.45, "C3–H4": 1.09, "C3–H5": 1.1, "C2–C6": 1.51, "C6–H7": 1.1, "C6–H8": 1.1, "C6–H9": 1.1}, "bader_charge_e": -1.34, "bader_charges_e": {"C1": -1.18, "C2": -0.05, "C3": -0.21, "H4": 0.04, "H5": 0.02, "C6": 0.01, "H7": 0.03, "H8": 0.02, "H9": -0.0}, "work_function_eV": {"clean": 4.89, "with_it": 4.21}, "d_band_centre_of_the_bonded_atoms_when_clean_eV": -1.53, "largest_move_of_a_slab_atom_Å": 0.49, "wavenumbers_cm-1": "97 117 165 209 234 311 362 438 489 566 726 849 908 953 992 1043 1239 1314 1352 1404 1417 1431 2914 2944 2973 2997 3061", "poses_and_their_eV_above_it_on_the_structures_mesh": [["C to 2 Al and 2 Ni; C to 1 Ni (×2)", 0.0], ["C to 1 Al and 2 Ni; C to 1 Ni; C to 1 Al", 0.02], ["C to 2 Al and 2 Ni", 0.04]], "structure_Å": "C1 0.00 0.00 0.92; C2 -0.24 -0.91 1.99; C3 -1.60 -1.42 2.09; H4 -1.77 -2.30 2.70; H5 -2.40 -0.67 2.16; C6 0.80 -1.44 2.93; H7 0.69 -0.93 3.90; H8 0.68 -2.52 3.11; H9 1.83 -1.26 2.58; Al(s) -1.52 1.06 -0.01; Al(s) 1.75 -1.23 -0.04; Ni(s) 1.15 1.22 0.02; Ni(s) -0.91 -1.63 0.14"}, "run_times": ["a search for a fragment's poses with the learned potential PET-MAD (73 atoms): 359 s on 16 vCPUs (AMD EPYC).", "relaxations with a learned potential, and not DFT (73 atoms): 17 s on one shared H100.", "rev-vdW-DF2 relaxation of a slab, 6 runs (64 to 73 atoms): 23 to 114 s each on 16 vCPUs (AMD EPYC).", "rev-vdW-DF2 single point on a slab, with a search for lower electronic states, 4 runs (64 to 73 atoms): 11 to 268 s each on 16 vCPUs (AMD EPYC).", "r²SCAN+rVV10 single point on a slab, with a search for lower electronic states, 2 runs (64 to 73 atoms): 71 to 140 s each on 16 vCPUs (AMD EPYC).", "optB88-vdW single point on a slab, with a search for lower electronic states, 2 runs (64 to 73 atoms): 18 to 52 s each on 16 vCPUs (AMD EPYC).", "RPBE single point on a slab, with a search for lower electronic states, 2 runs (64 to 73 atoms): 17 to 35 s each on 16 vCPUs (AMD EPYC).", "rev-vdW-DF2 force constants of an adsorbate by finite differences in the DFT code, 2 runs (73 atoms): 340 to 417 s each on 16 vCPUs (AMD EPYC)."]}